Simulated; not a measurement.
{"step": "AlH(CH3)2F* → AlH(CH3)F* + CH3*", "face": "IrAl(110)", "about": "Part of a network of reactions for the thermal atomic layer deposition of IrAl on itself. The slab was cut from the crystal at rev-vdW-DF2's lattice (a = 3.006 Å), and is 6.5 Å thick, with its lowest 50% of atoms held and Al and Ir outermost. In rev-vdW-DF2 it had the lowest surface energy, by only 1 to 3%, of 8 endings of 5 low-index faces that aren't polar, each in its smallest cell, at chemical potentials midway between those of the film's equilibria with its two neighbouring solids. In rev-vdW-DF2's tests of this slab with Cl, CO and an adatom, a finer k-mesh than the energies' moved an energy of adsorption by up to 0.04 eV (2.2%), a wider cell (where the site was the same) by 0.02 eV (1.0%), and more held layers by 0.08 eV (4.1%), where the percentages are of those energies' mean size.", "method": "Plane-wave PAW DFT in our DFT code. rev-vdW-DF2 made the structures and vibrations, from starts that learned potentials proposed, and r²SCAN+rVV10, optB88-vdW and RPBE are single points on those structures. optB88-vdW is close kin to rev-vdW-DF2, so their agreement shows little, and RPBE has no dispersion, so it binds large fragments too weakly. A star marks what is adsorbed. Each fragment is alone in its cell on a clean face, where a film that grows is crowded and rough. Energies are electronic, with no zero-point energy unless they say so. The slab is Al32Ir32, with its lowest 32 atoms held, in a cell of 1.02 nm² by 25 Å, with a dipole correction. Its k-mesh is 2×2 shifted for structures and 3×3 for energies, which are extrapolated from a Gaussian smearing of 0.2 eV. Each energy had a search for lower electronic states. rev-vdW-DF2's also tested for a magnet, and the other methods have spin only where it found one. Wavenumbers are with the slab held still, so by the reduced mass the stretch of a bond to one of its atoms is too low, by up to about half where that atom is much the lighter. Reactants and products are each at their lowest found, and apart, from runs that aren't among those timed here. Atoms count as bonded within 1.22 times the sum of their covalent radii plus 0.1 Å, and hollows of different stacking aren't told apart.", "search": "The learned potential PET-MAD began 18 scans and 40 guesses with the bonds half made, and refined the lowest, which it also tried at 24 other places. Another learned potential climbed from 32 copies of the lowest tops. A second search began from a low pose of AlH(CH3)2F* that DFT had relaxed, and DFT also tried pulling that apart. DFT tried 2 of the lowest paths, and a lower one may exist. Moves between sites and conformers are taken to be faster than the step. One calculator jumped between all these structures, which is the likely cause of any warning on its trajectory's energy.", "known_errors": ["Against 15 barriers of small molecules on Ru, Rh, Ir and NiAl, derived from measurements (three are those of functionals that match molecular beams, one of them RPBE), the mean absolute error was 0.41 eV (46% of the mean size) in rev-vdW-DF2, 0.50 (55%) in r²SCAN+rVV10, 0.35 (39%) in optB88-vdW and 0.16 (18%) in RPBE. On average rev-vdW-DF2 put the 7 from the gas 0.56 eV (77%) too low, the 5 splittings on the surface 0.29 eV (31%) too low and the 3 recombinations 0.28 eV (22%) too high. In rev-vdW-DF2, 29 differences between them of over 0.2 eV (0.87 on average) were 58% off, and 86% had the right sign. So rev-vdW-DF2 missed our pass mark (0.2 eV and 25%, with differences under 50% off and 85% right in sign). RPBE met it. Trends between faces are barely tested. No measured case had a halogen, a precursor or a large ligand, or was on Mo or a silicide.", "In all 26 whole reactions that were checked against tabulated enthalpies (of metal halides, carbonyls and RuO₄), all four methods put the way from the gaseous precursor to the film too far uphill, by a mean 1.6 to 1.9 eV a molecule (47% to 57% of the mean size). Their spread doesn't show this error, and how it's shared among the steps is unknown.", "A random 162 steps were searched again on PET-MAD alone, about three times as hard and from another seed. In rev-vdW-DF2 its top was over 0.1 eV lower (about 14% of a typical barrier) in 24, and that much higher in 11. Only 10 of the lower ones were converged saddles that lead to the products, and those were at most 0.5 eV lower.", "As a test of the program alone, VASP made r²SCAN+rVV10 single points on the same structures for 1099 steps of smaller fragments without spin. Its barriers differed from our DFT code's by a mean 0.004 eV (0.6% of their mean size), and by at most 0.03."], "outcome": "The top is a saddle that was converged on DFT's forces, with a negative curvature along its mode. DFT relaxations from its two sides gave the structures before and after it. Those could stop at 0.05 eV/Å, so either may be a shelf and no true minimum.", "top_above_the_reactants_eV": {"rev-vdW-DF2": 0.22, "r²SCAN+rVV10": 0.19, "optB88-vdW": 0.27, "RPBE": 0.26, "range": "0.08 eV, 34% of their mean size (0.08 eV without RPBE)"}, "reaction_energy_eV": {"rev-vdW-DF2": -0.33, "r²SCAN+rVV10": -0.26, "optB88-vdW": -0.36, "RPBE": -0.44, "range": "0.18 eV, 52% of their mean size (0.10 eV without RPBE)", "signs": "agree"}, "rates": {"about": "By transition-state theory, at kT/h over the highest in free energy of the top and the two sides, with no tunnelling, diffusion or count of equivalent paths. Where two fragments meet, a constant is per site, and is to be multiplied by both coverages. The adsorbate's atoms vibrate harmonically on a rigid slab, with imaginary modes and those under 50 cm⁻¹ raised to that, which understates the entropy of what is loosely bound.", "°C": [200, 300, 400], "forward": {"rev-vdW-DF2_zero_point_change_to_the_top_eV": -0.08, "rev-vdW-DF2_prefactor_over_the_top_at_300_°C_per_s": "1.2e+13", "log10_rate_constant_per_s": {"rev-vdW-DF2": [11.5, 11.8, 12.0], "r²SCAN+rVV10": [11.8, 12.1, 12.3], "optB88-vdW": [11.0, 11.4, 11.7], "RPBE": [11.1, 11.5, 11.8], "range": [0.8, 0.7, 0.6], "range_without_RPBE": [0.8, 0.7, 0.6]}}, "backward": {"rev-vdW-DF2_zero_point_change_to_the_top_eV": -0.05, "rev-vdW-DF2_prefactor_over_the_top_at_300_°C_per_s": "6.4e+11", "log10_rate_constant_per_s": {"rev-vdW-DF2": [6.5, 7.4, 8.1], "r²SCAN+rVV10": [7.6, 8.3, 8.9], "optB88-vdW": [5.7, 6.8, 7.5], "RPBE": [4.9, 6.1, 7.0], "range": [2.7, 2.2, 1.9], "range_without_RPBE": [1.9, 1.5, 1.4]}}}, "in_rev-vdW-DF2": {"apart": {"AlH(CH3)2F*": "Al to 2 Al and 2 Ir; C to 1 Ir; F to 1 Al; H to 1 Ir", "AlH(CH3)F*": "Al to 2 Al and 2 Ir; F to 1 Al; H to 1 Ir", "CH3*": "C to 1 Ir"}, "along_the_path": {"before": {"eV_against_the_top_on_the_structures_mesh": -0.3, "parting_Al1–C2_Å": 2.34, "bonded": "Al to 2 Al and 2 Ir; C to 1 Ir; F to 1 Al; H to 1 Ir"}, "top": {"eV_against_the_top_on_the_structures_mesh": 0.0, "parting_Al1–C2_Å": 3.39, "bonded": "Al to 2 Al and 2 Ir; C to 1 Al and 1 Ir; F to 1 Al; H to 1 Ir"}, "after": {"eV_against_the_top_on_the_structures_mesh": -0.69, "parting_Al1–C2_Å": 4.41, "bonded": "Al to 2 Al and 2 Ir; C to 1 Ir; F to 1 Al; H to 1 Ir"}}, "at_the_top": {"bonds_to_the_slab_Å": {"Al1–Ir(s)": [2.5, 2.58], "Al1–Al(s)": [2.79, 3.0], "C2–Ir(s)": [2.32], "C2–Al(s)": [2.33], "F10–Al(s)": [1.93], "H11–Ir(s)": [1.65]}, "own_bonds_Å": {"Al1–C6": 1.95, "Al1–F10": 1.82, "Al1–H11": 2.02}, "bader_charge_e": -0.06, "bader_charges_e": {"Al1": 2.21, "C2": -0.48, "C6": -0.73, "F10": -0.95}, "work_function_eV": {"clean": 5.22, "with_it": 4.67}, "d_band_centre_of_the_bonded_atoms_when_clean_eV": -1.69, "largest_move_of_a_slab_atom_Å": 0.21, "wavenumbers_cm-1": "197i 57 84 95 149 162 180 206 236 296 305 314 364 421 501 633 648 656 668 727 1154 1185 1289 1383 1396 1399 1928 2702 2888 2932 2995 3005 3014", "structure_Å": "Al1 0.00 0.00 1.91; C2 2.44 2.34 1.68; H3 2.70 3.40 1.95; H4 3.27 1.71 2.08; H5 1.54 2.12 2.27; C6 -0.63 0.62 3.64; H7 -0.92 -0.24 4.27; H8 0.15 1.17 4.19; H9 -1.50 1.28 3.54; F10 1.54 -0.95 2.08; H11 -0.95 -1.73 1.46; Al(s) 1.83 -1.20 0.19; Al(s) -1.80 1.35 -0.08; Ir(s) 0.83 1.36 -0.12; Ir(s) -0.95 -1.18 -0.08; Al(s) 3.51 1.25 -0.08; Ir(s) 2.48 3.71 -0.19"}}, "notes_on_the_results": {"doubts": ["AlH(CH3)F* is 1.16 eV higher in rev-vdW-DF2 in the lowest pose found with no bond past the usual limit."]}, "run_times": ["a search for a fragment's poses with the learned potential PET-MAD (75 atoms): 717 s on 16 vCPUs (Intel Xeon).", "a search for a step's saddles with the learned potential PET-MAD, 2 runs (75 atoms): 717 to 750 s each on 16 vCPUs (AMD EPYC).", "rev-vdW-DF2 search for a saddle and its ends in our DFT code, with the learned potential PET-MAD choosing the steps, 4 runs (75 atoms): 462 to 1,566 s each on 16 vCPUs (Intel Xeon).", "rev-vdW-DF2 relaxation of a slab in our DFT code (64 atoms): 18 s on 16 vCPUs (AMD EPYC).", "rev-vdW-DF2 single point on a slab in our DFT code, with a search for lower electronic states, 3 runs (64 to 75 atoms): 13 to 271 s each on 16 vCPUs (AMD EPYC).", "r²SCAN+rVV10 single point on a slab in our DFT code, with a search for lower electronic states, 2 runs (64 to 75 atoms): 79 to 385 s each on 16 vCPUs (AMD EPYC, Intel Xeon).", "optB88-vdW single point on a slab in our DFT code, with a search for lower electronic states, 2 runs (64 to 75 atoms): 30 to 146 s each on 16 vCPUs (AMD EPYC, Intel Xeon).", "RPBE single point on a slab in our DFT code, with a search for lower electronic states, 2 runs (64 to 75 atoms): 19 to 42 s each on 16 vCPUs (AMD EPYC).", "searches for saddles and their ends with a learned potential, and not DFT (75 atoms): 12 s on one shared H100.", "rev-vdW-DF2 force constants of an adsorbate by finite differences in our DFT code, 2 runs (75 atoms): 314 to 441 s each on 16 vCPUs (AMD EPYC)."]}